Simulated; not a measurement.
{"formula": "V2Cr3Si3", "space_group": "Ibam", "property": "electric field gradients and quadrupole couplings", "method": {"name": "r²SCAN", "program": "dft", "known_error": "In our tests on 74 crystals, none a known magnet or with a U, 83 quadrupole couplings lay typically 10% from the measured ones, but small ones can be far off, and in four salts with nearly degenerate d orbitals Fe's Mössbauer splittings were mostly 1.6 to 3 times too large."}, "notes": ["The gradients are for atoms at rest. Vzz is the tensor's principal value of largest size. A coupling is the size of eQVzz/h, for the isotope's tabulated quadrupole moment Q (Stone, IAEA, INDC(NDS)-0833, 2021). A site's number counts its element's sites in the structure's order.", "The gradients are those of the magnetic state, whose order, uneven filling of the orbitals or slight distortion can give a site a gradient or an asymmetry that the structure's symmetry forbids. Where it makes a site's atoms differ, the largest is given. An NQR line leaves out the hyperfine field of that order, which would split it.", "The remaining notes are on the crystal's structure and ground state.", "r²SCAN puts the magnetic metals Cr, Fe and Co too low in energy beside many of their compounds, so one that has been made can seem unstable, most of all where that element is among its competing phases.", "r²SCAN can give a metal moments that are too large, or that the real one lacks, and can choose the wrong order."], "caution": "Some of these results are doubtful; see the notes after them.", "values": {"sites": {"V": {"Vzz_1e21_V_per_m2": -1.69, "asymmetry": 0.58, "Vzz_axis": "at 53° to its shortest bond (to Si)", "isotope": "51V", "quadrupole_coupling_size_MHz": 2.12, "highest_NQR_line_MHz": 0.438}, "Cr1": {"Vzz_1e21_V_per_m2": 1.78, "asymmetry": 0.16, "isotope": "53Cr", "quadrupole_coupling_size_MHz": 6.44, "highest_NQR_line_MHz": 3.24}, "Cr2": {"Vzz_1e21_V_per_m2": -2.14, "asymmetry": 0.68, "isotope": "53Cr", "quadrupole_coupling_size_MHz": 7.75, "highest_NQR_line_MHz": 4.16}, "Si1": {"Vzz_1e21_V_per_m2": -2.64, "asymmetry": 0.85}, "Si2": {"Vzz_1e21_V_per_m2": 3.02, "asymmetry": 0.46}}}, "structure": {"cell": {"a": 9.325, "b": 9.311, "c": 4.683}, "sites": [["V", "8j", 0.223, 0.4247, 0], ["Cr", "4a", 0, 0, 0.25], ["Cr", "8j", 0.0744, 0.7267, 0], ["Si", "4b", 0.5, 0, 0.25], ["Si", "8j", 0.1683, 0.1653, 0]], "relaxed_in": "r²SCAN", "starting_structure": "a calculated one from the Materials Project"}, "ground_state": {"method": "r²SCAN", "program": "dft", "energy_above_hull_meV_per_atom": 15, "magnetic_order": "antiferromagnetic"}, "notes_on_the_results": {"notes": ["By Löwdin's projections, V's d orbitals hold 4.08 electrons, and dxy + dx²−y² − (dxz + dyz)/2 − dz² is −0.09, with z along the axis of Vzz. These counts move charge from anions to cations, so they compare only between sites with like neighbours, and to about 0.03 electron. A positive imbalance makes Vzz more positive, but uneven p orbitals, which aren't counted, often outweigh it.", "At Cr1, Cr2, Si1 and Si2, a coarser mesh of k-points may change the gradient by up to a quarter, or by 0.04 × 10²¹ V/m² where it is small.", "Where the asymmetry is near 1, Vzz's sign and axis say little.", "The remaining notes are on the crystal's structure and ground state.", "In its magnetic order, a distortion shifts atoms by up to 0.03 Å, which is averaged out in the structure that is given."]}, "run_times": {"this_property": ["r²SCAN single point with electric field gradients, 2 runs (16 atoms, spin-polarised): 3.1 min (540 k-points) and 5.7 min (1,029 k-points) on 16 vCPUs (AMD EPYC).", "r²SCAN single point (16 atoms, 540 k-points, spin-polarised): 3.7 min on 16 vCPUs (AMD EPYC).", "Together these used 3.3 vCPU-hours."]}}